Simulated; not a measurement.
{"formula": "MgAu5Zn2", "space_group": "Fmm2", "property": "electric field gradients and quadrupole couplings", "method": {"name": "r²SCAN", "program": "dft", "known_error": "These runs use's own PAW data, which differ from the ground state's."}, "notes": ["The gradients are for atoms at rest. Vzz is the tensor's principal value of largest size. A coupling is the size of eQVzz/h, for the isotope's tabulated quadrupole moment Q (Stone, IAEA, INDC(NDS)-0833, 2021). A site's number counts its element's sites in the structure's order.", "Spin–orbit coupling is left out, which can move the gradients at and beside Au. In our tests it moved some heavy elements' by next to nothing, and Bi's in Bi₂Se₃ by over half."], "caution": "Some of these results are doubtful; see the notes after them.", "values": {"sites": {"Mg": {"Vzz_1e21_V_per_m2": -0.18, "asymmetry": 0.59, "isotope": "25Mg", "quadrupole_coupling_size_MHz": 0.879, "highest_NQR_line_MHz": 0.249}, "Au1": {"Vzz_1e21_V_per_m2": 3.27, "asymmetry": 0.77, "Vzz_axis": "along a (towards a neighbouring Mg)", "isotope": "197Au", "quadrupole_coupling_size_MHz": 43.3, "highest_NQR_line_MHz": 23.7}, "Au2": {"Vzz_1e21_V_per_m2": -11.1, "asymmetry": 0.16, "Vzz_axis": "at 65° to its shortest bond (to Zn)", "isotope": "197Au", "quadrupole_coupling_size_MHz": 146, "highest_NQR_line_MHz": 73.5}, "Au3": {"Vzz_1e21_V_per_m2": -10.8, "asymmetry": 0.04, "Vzz_axis": "at 27° to its shortest bond (to Au)", "isotope": "197Au", "quadrupole_coupling_size_MHz": 143, "highest_NQR_line_MHz": 71.7}, "Zn": {"Vzz_1e21_V_per_m2": 0.94, "asymmetry": 0.12, "isotope": "67Zn", "quadrupole_coupling_size_MHz": 2.77, "highest_NQR_line_MHz": 0.827}}}, "structure": {"cell": {"a": 5.797, "b": 9.418, "c": 9.723}, "sites": [["Mg", "4a", 0, 0, 0], ["Au", "4a", 0, 0, 0.4944], ["Au", "8b", 0.25, 0.25, 0.0617], ["Au", "8d", 0.2446, 0, 0.7509], ["Zn", "8c", 0, 0.2432, 0.3104]], "relaxed_in": "r²SCAN", "starting_structure": "a calculated one from the Alexandria database"}, "ground_state": {"method": "r²SCAN", "program": "dft", "energy_above_hull_meV_per_atom": 56, "magnetic_order": "none"}, "notes_on_the_results": {"notes": ["At Au1, a coarser mesh of k-points changes the gradient by 6%.", "By Löwdin's projections in the DFT code, Au1's d orbitals hold 9.77 electrons, and dxy + dx²−y² − (dxz + dyz)/2 − dz² is −0.01, with z along the axis of Vzz; Au2's d orbitals hold 9.79 electrons, and dxy + dx²−y² − (dxz + dyz)/2 − dz² is +0.01, with z along the axis of Vzz; Au3's d orbitals hold 9.79 electrons, and dxy + dx²−y² − (dxz + dyz)/2 − dz² is +0.01, with z along the axis of Vzz. These counts move charge from anions to cations, so they compare only between sites with like neighbours, and to about 0.03 electron. A positive imbalance makes Vzz more positive, but uneven p orbitals, which aren't counted, often outweigh it.", "The gradient at Au1, Au2 and Au3 is less sure than the known error says. Those of linear gold(I) were 11 to 38% too small, and those of square-planar gold(III) up to 1.9 mm/s off, most of all where the measured one is near zero.", "At Mg and Zn, a coarser mesh of k-points may change the gradient by up to a quarter, or by 0.04 × 10²¹ V/m² where it is small."]}, "run_times": {"this_property": ["r²SCAN single point with electric field gradients (8 atoms, 2,880 k-points): 2.8 min on 4 vCPUs (Intel Xeon).", "r²SCAN single point with electric field gradients on a coarser k-mesh as a check (8 atoms, 1,372 k-points): 43 s on 4 vCPUs (Intel Xeon).", "r²SCAN single point (8 atoms, 9×9×9 k-mesh): 38 s on 4 vCPUs (AMD EPYC).", "Together these used 17 vCPU-minutes."]}}